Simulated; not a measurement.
{"formula": "AgH3C5O3S", "space_group": "P-1", "property": "spin–orbit splittings at the band edges", "method": {"name": "r²SCAN with spin–orbit coupling", "program": "dft", "known_error": "In our tests on 11 semiconductors with no atom heavier than tellurium, r²SCAN's split-off energies were typically 5% under the measured ones (in Carrier and Wei, arXiv:cond-mat/0403409), while its gaps are usually too narrow, and its spin splittings have had only one test against measurement (Sakano et al., arXiv:1205.3005)."}, "notes": ["The bands, and so the gap, were made self-consistent with spin–orbit coupling, with no atom moved.", "The crystal has an inversion, which with time reversal keeps every level twofold, so no band's spins are split.", "Coordinates of k are in the reciprocal axes of the conventional cell.", "The remaining notes are on the crystal's structure and ground state.", "r²SCAN puts Cu's and Ag's filled d levels too high, so such a compound's gap is typically 0.6 to 1.1 eV too narrow, and can close."], "structure": {"cell": {"a": 5.16, "b": 7.613, "c": 7.702, "alpha": 94.37, "beta": 106.73, "gamma": 94}, "sites": [["Ag", "2i", 0.205, 0.2636, 0.4026], ["H", "2i", 0.3083, 0.4316, 0.9767], ["H", "2i", 0.4026, 0.7066, 0.763], ["H", "2i", 0.4575, -0.0069, 0.2986], ["C", "2i", 0.0156, 0.2096, 0.8893], ["C", "2i", 0.0781, 0.9619, 0.0782], ["C", "2i", 0.2453, 0.3016, 1.0053], ["C", "2i", 0.3219, 0.0576, 0.1932], ["C", "2i", 0.4027, 0.2258, 0.1576], ["O", "2i", -0.0045, 0.5224, 0.3002], ["O", "2i", 0.1302, 0.8173, 0.4638], ["O", "2i", 0.432, 0.6797, 0.3145], ["S", "2i", 0.1493, 0.6937, 0.3122]], "relaxed_in": "r²SCAN", "starting_structure": "a measured one from the Crystallography Open Database"}, "values": {"r²SCAN_gap_without_the_coupling_eV": 2.8, "r²SCAN_gap_with_the_coupling_eV": 2.79, "valence_top_at": "zone-boundary point k = (−0.5, 0.5, 0.5)", "conduction_bottom_at": "zone-boundary point k = (0, 0.5, 0)", "valence_spin_splitting_meV": 0, "valence_spin_splitting_coefficient_α_eV_Å": 0, "conduction_spin_splitting_meV": 0, "conduction_spin_splitting_coefficient_α_eV_Å": 0}, "ground_state": {"method": "r²SCAN", "program": "dft", "energy_above_hull_meV_per_atom": 251, "magnetic_order": "none"}, "notes_on_the_results": {"notes": ["Without the coupling, neither edge is a threefold level that lies clear of the other bands, so no split-off energy is given."]}, "run_times": {"this_property": ["r²SCAN+SOC single point with band energies (26 atoms, 40 k-points, with a search for the band edges over many further k-points): 20 s on 16 vCPUs (AMD EPYC)."]}}